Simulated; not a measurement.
{"formula": "In3Zr3TiS8", "space_group": "R-3m", "property": "electric field gradients and quadrupole couplings", "method": {"name": "r²SCAN", "program": "dft", "known_error": "In our tests on 74 crystals, none a known magnet or with a U, 83 quadrupole couplings lay typically 10% from the measured ones, but small ones can be far off, and in four salts with nearly degenerate d orbitals Fe's Mössbauer splittings were mostly 1.6 to 3 times too large."}, "notes": ["The gradients are for atoms at rest. Vzz is the tensor's principal value of largest size. A coupling is the size of eQVzz/h, for the isotope's tabulated quadrupole moment Q (Stone, IAEA, INDC(NDS)-0833, 2021). A site's number counts its element's sites in the structure's order.", "Spin–orbit coupling is left out, which can move the gradients at and beside In. In our tests it moved some heavy elements' by next to nothing, and Bi's in Bi₂Se₃ by over half.", "The gradients are those of the magnetic state, whose order, uneven filling of the orbitals or slight distortion can give a site a gradient or an asymmetry that the structure's symmetry forbids. Where it makes a site's atoms differ, the largest is given. An NQR line leaves out the hyperfine field of that order, which would split it.", "The remaining notes are on the crystal's structure and ground state.", "Without a U, r²SCAN can turn an insulating sulfide or selenide with moments into a metal, as r²SCAN did GaV₄S₈ in our tests, though most such metals had no gap in HSE06 either.", "r²SCAN can give a metal moments that are too large, or that the real one lacks, and can choose the wrong order."], "caution": "Some of these results are doubtful; see the notes after them.", "structure": {"cell": {"a": 7.205, "c": 23.299}, "sites": [["In", "9d", 0.5, 0, 0.5], ["Zr", "9e", 0.5, 0, 0], ["Ti", "3a", 0, 0, 0], ["S", "6c", 0, 0, 0.2677], ["S", "18h", 0.162, 0.838, 0.064]], "relaxed_in": "r²SCAN", "starting_structure": "a calculated one from the Alexandria database"}, "values": {"sites": {"In": {"Vzz_1e21_V_per_m2": 4.7, "asymmetry": 0.6, "Vzz_axis": "at right angles to c", "isotope": "115In", "quadrupole_coupling_size_MHz": 87.6, "highest_NQR_line_MHz": 14.2}, "Zr": {"Vzz_1e21_V_per_m2": -2.06, "asymmetry": 0.0, "isotope": "91Zr", "quadrupole_coupling_size_MHz": 8.77, "highest_NQR_line_MHz": 2.63}, "Ti": {"Vzz_1e21_V_per_m2": -1.12, "asymmetry": 0.0, "isotope": "49Ti", "quadrupole_coupling_size_MHz": 6.68, "highest_NQR_line_MHz": 1.43}, "S1": {"Vzz_1e21_V_per_m2": 1.97, "asymmetry": 0.0, "isotope": "33S", "quadrupole_coupling_size_MHz": 3.31, "highest_NQR_line_MHz": 1.65}, "S2": {"Vzz_1e21_V_per_m2": 1.74, "asymmetry": 0.1, "isotope": "33S", "quadrupole_coupling_size_MHz": 2.92, "highest_NQR_line_MHz": 1.46}}}, "ground_state": {"method": "r²SCAN", "program": "dft", "energy_above_hull_meV_per_atom": 64, "magnetic_order": "antiferromagnetic", "kind_of_order_is_decided_in_this_method": false}, "notes_on_the_results": {"notes": ["By Löwdin's projections, In's p orbital along the axis of Vzz holds 0.28 electrons, and the two across it 0.37 each on average. These counts move charge from anions to cations, so they compare only between sites with like neighbours, and to about 0.03 electron. In our tests an imbalance of under 0.2 electron followed the gradient poorly.", "At Zr, Ti, S1 and S2, a coarser mesh of k-points may change the gradient by up to a quarter, or by 0.04 × 10²¹ V/m² where it is small.", "The remaining notes are on the crystal's structure and ground state.", "The magnetic order is undecided, since the lowest states are too close to rank with confidence."]}, "run_times": {"this_property": ["r²SCAN single point with electric field gradients, 2 runs (30 atoms, spin-polarised): 19 s (100 k-points) and 99 s (196 k-points) on 16 vCPUs.", "r²SCAN single point (30 atoms, 200 k-points, spin-polarised): 94 s on 16 vCPUs (Intel Xeon).", "Together these used 57 vCPU-minutes."]}}